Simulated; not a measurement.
{"material": "amorphous Ga₀.₉Hf₀.₁O₁.₅₅ on 4H-SiC", "family": "amorphous insulators on GaN and silicon carbide", "design": {"channel": "4H-SiC", "host": "Ga", "guest": "Hf", "share": 0.1, "nitrogen": 0}, "what": "one periodic stack of amorphous Ga₀.₉Hf₀.₁O₁.₅₅ and 4H-SiC(0001), with two interfaces", "formula": "Ga40Hf4C120H24O80Si120", "method": "Quenched from the melt with the learned potential PET-MAD, and partly relaxed in r²SCAN with the channel's inner planes held. The barriers use this stack's line-up, HSE06 edges for the channel, and dielectric-dependent PBE0 edges for the vibrating glass. The channel is two mirrored halves, whose backs are capped with hydrogen and face each other across a gap.", "check_against_measurements": {"summary": "Barriers for holes were compared with 18 photoemission values from three groups, mostly of simple oxides on GaN. A change of insulator within one group's values was 0.63 eV off, against 1.03 eV for predicting no change, but among the metal oxides alone it was hardly better than predicting no change. Barriers for electrons failed the same check (1.6 eV off, no better than no change), and oxynitrides, the interface's own dipole and the other properties are unchecked.", "properties": {"barrier for holes": {"bar": "missed, with an error in a change of 0.63 eV, where 0.5 was allowed and predicting no change gives 1.03", "least_change_taken_as_resolved": "0.65 eV"}}, "failed": {"barrier for electrons": "an error in a change of 1.63 eV, against a bar of 0.50 and 1.60 for predicting no change"}}, "known_limit": "Against 12 measured cases on GaN and SiC, ten of this method's conduction edges were within about 0.8 eV, as often high as low. MgO's was about 3 eV too low, and that of an oxide of Al and Ti 1.5 eV too high. So a change in the barrier for electrons between insulators was no better than predicting none.", "caveats": ["By our own rule, a cell is partly crystallised if its cations' strongest Bragg peak is over half a perfect crystal's. Glassy ones have 0.15 to 0.4 of it, and some lie between.", "The hybrid's gaps of these glasses can miss those of real films by about 2 eV either way. Silica's is 9.9 eV against a measured 8.9 (Afanas'ev and Stesmans, 2000), and MgO's barriers on GaN are 2.3 eV for holes and 0.1 for electrons, against a measured 1.2 and 2.8 (Supardan and colleagues, 2019)."], "quench_ps": 13.8, "partly_crystallised": false, "strongest_bragg_peak_of_the_cations": 0.246, "barriers_ev": {"electrons": -0.341, "holes": 2.075}, "r2scan_gap_at_one_k_point_ev": 2.146, "largest_force_left_ev_angstrom": 0.047, "structure_from_learned_potential": {"lattice_angstrom": [[9.228, 5.328, 0.0], [-9.228, 5.328, 0.0], [0.0, 0.0, 45.402]], "sites_fractional": [["Si", 0.0036, 0.5042, 0.6043], ["Si", 0.164, 0.8353, 0.6038], ["Si", 0.9991, 0.0018, 0.603], ["Si", 0.1649, 0.3331, 0.6045], ["Si", 0.3342, 0.6682, 0.6041], ["Si", 0.3325, 0.1684, 0.6031], ["Si", 0.502, 0.5017, 0.6038], ["Si", 0.6675, 0.8359, 0.6019], ["Si", 0.4975, 0.999, 0.6037], ["Si", 0.6674, 0.3341, 0.605], ["Si", 0.8335, 0.6696, 0.6042], ["Si", 0.8335, 0.1684, 0.6036], ["C", 0.1677, 0.6704, 0.5901], ["C", 0.3318, 0.0007, 0.5899], ["C", 0.1659, 0.1683, 0.5898], ["C", 0.3323, 0.4994, 0.5906], ["C", 0.4999, 0.8342, 0.5895], ["C", 0.5005, 0.3338, 0.5902], ["C", 0.6678, 0.6685, 0.5893], ["C", 0.8341, 0.0032, 0.5893], ["C", 0.666, 0.1664, 0.5904], ["C", 0.8349, 0.5027, 0.5909], ["C", 0.9991, 0.8351, 0.5898], ["C", 1.0, 0.3355, 0.5903], ["Si", 0.1667, 0.6673, 0.5484], ["Si", 0.333, 0.9999, 0.5482], ["Si", 0.1666, 0.1672, 0.5482], ["Si", 0.3329, 0.4996, 0.5487], ["Si", 0.4997, 0.8334, 0.5481], ["Si", 0.5002, 0.3334, 0.5485], ["Si", 0.6669, 0.6667, 0.5481], ["Si", 0.8335, 0.0007, 0.5479], ["Si", 0.6665, 0.1666, 0.5486], ["Si", 0.8335, 0.5005, 0.5488], ["Si", 0.9997, 0.8334, 0.5482], ["Si", 0.0, 0.3338, 0.5484], ["C", 0.1667, 0.5, 0.5344], ["C", 0.3333, 0.8333, 0.5344], ["C", 0.1667, 1.0, 0.5344], ["C", 0.3333, 0.3333, 0.5344], ["C", 0.5, 0.6667, 0.5344], ["C", 0.5, 0.1667, 0.5344], ["C", 0.6667, 0.5, 0.5344], ["C", 0.8333, 0.8333, 0.5344], ["C", 0.6667, 1.0, 0.5344], ["C", 0.8333, 0.3333, 0.5344], ["C", 0.0, 0.6667, 0.5344], ["C", 0.0, 0.1667, 0.5344], ["Si", 0.1667, 0.5, 0.4927], ["Si", 0.3333, 0.8333, 0.4927], ["Si", 0.1667, 1.0, 0.4927], ["Si", 0.3333, 0.3333, 0.4927], ["Si", 0.5, 0.6667, 0.4927], ["Si", 0.5, 0.1667, 0.4927], ["Si", 0.6667, 0.5, 0.4927], ["Si", 0.8333, 0.8333, 0.4927], ["Si", 0.6667, 1.0, 0.4927], ["Si", 0.8333, 0.3333, 0.4927], ["Si", 0.0, 0.6667, 0.4927], ["Si", 0.0, 0.1667, 0.4927], ["C", 0.1667, 0.6667, 0.4788], ["C", 0.3333, 0.0, 0.4788], ["C", 0.1667, 0.1667, 0.4788], ["C", 0.3333, 0.5, 0.4788], ["C", 0.5, 0.8333, 0.4788], ["C", 0.5, 0.3333, 0.4788], ["C", 0.6667, 0.6667, 0.4788], ["C", 0.8333, 0.0, 0.4788], ["C", 0.6667, 0.1667, 0.4788], ["C", 0.8333, 0.5, 0.4788], ["C", 0.0, 0.8333, 0.4788], ["C", 0.0, 0.3333, 0.4788], ["Si", 0.1667, 0.6667, 0.4372], ["Si", 0.3333, 0.0, 0.4372], ["Si", 0.1667, 0.1667, 0.4372], ["Si", 0.3333, 0.5, 0.4372], ["Si", 0.5, 0.8333, 0.4372], ["Si", 0.5, 0.3333, 0.4372], ["Si", 0.6667, 0.6667, 0.4372], ["Si", 0.8333, 0.0, 0.4372], ["Si", 0.6667, 0.1667, 0.4372], ["Si", 0.8333, 0.5, 0.4372], ["Si", 0.0, 0.8333, 0.4372], ["Si", 0.0, 0.3333, 0.4372], ["C", 1.0, 0.5, 0.4235], ["C", 0.1667, 0.8333, 0.4235], ["C", 0.0, 0.0, 0.4235], ["C", 0.1667, 0.3333, 0.4235], ["C", 0.3333, 0.6667, 0.4235], ["C", 0.3333, 0.1667, 0.4235], ["C", 0.5, 0.5, 0.4235], ["C", 0.6667, 0.8333, 0.4235], ["C", 0.5, 1.0, 0.4235], ["C", 0.6667, 0.3333, 0.4235], ["C", 0.8333, 0.6667, 0.4235], ["C", 0.8333, 0.1667, 0.4235], ["Si", 1.0, 0.5, 0.3818], ["Si", 0.1667, 0.8333, 0.3818], ["Si", 0.0, 0.0, 0.3818], ["Si", 0.1667, 0.3333, 0.3818], ["Si", 0.3333, 0.6667, 0.3818], ["Si", 0.3333, 0.1667, 0.3818], ["Si", 0.5, 0.5, 0.3818], ["Si", 0.6667, 0.8333, 0.3818], ["Si", 0.5, 1.0, 0.3818], ["Si", 0.6667, 0.3333, 0.3818], ["Si", 0.8333, 0.6667, 0.3818], ["Si", 0.8333, 0.1667, 0.3818], ["C", 0.1667, 0.6667, 0.3679], ["C", 0.3333, 0.0, 0.3679], ["C", 0.1667, 0.1667, 0.3679], ["C", 0.3333, 0.5, 0.3679], ["C", 0.5, 0.8333, 0.3679], ["C", 0.5, 0.3333, 0.3679], ["C", 0.6667, 0.6667, 0.3679], ["C", 0.8333, 0.0, 0.3679], ["C", 0.6667, 0.1667, 0.3679], ["C", 0.8333, 0.5, 0.3679], ["C", 0.0, 0.8333, 0.3679], ["C", 0.0, 0.3333, 0.3679], ["H", 0.1667, 0.6667, 0.3443], ["H", 0.3333, 0.0, 0.3443], ["H", 0.1667, 0.1667, 0.3443], ["H", 0.3333, 0.5, 0.3443], ["H", 0.5, 0.8333, 0.3443], ["H", 0.5, 0.3333, 0.3443], ["H", 0.6667, 0.6667, 0.3443], ["H", 0.8333, 0.0, 0.3443], ["H", 0.6667, 0.1667, 0.3443], ["H", 0.8333, 0.5, 0.3443], ["H", 0.0, 0.8333, 0.3443], ["H", 0.0, 0.3333, 0.3443], ["Si", 0.0001, 0.5031, 0.9994], ["Si", 0.1711, 0.835, 0.9995], ["Si", 0.002, 0.0046, 0.0011], ["Si", 0.1691, 0.3386, 0.0005], ["Si", 0.3366, 0.6691, 0.0009], ["Si", 0.3328, 0.1686, 0.9991], ["Si", 0.506, 0.5011, 0.9992], ["Si", 0.6707, 0.8368, 0.9995], ["Si", 0.4994, 0.9997, 0.9993], ["Si", 0.6622, 0.3301, 0.0003], ["Si", 0.8369, 0.6734, 0.0001], ["Si", 0.8321, 0.1675, 0.9991], ["C", 0.1684, 0.668, 0.014], ["C", 0.335, 0.0024, 0.0132], ["C", 0.1679, 0.171, 0.0139], ["C", 0.3374, 0.5025, 0.0133], ["C", 0.5025, 0.8356, 0.0134], ["C", 0.4986, 0.3334, 0.0141], ["C", 0.6693, 0.6695, 0.0137], ["C", 0.8352, 0.0031, 0.0141], ["C", 0.6657, 0.1652, 0.014], ["C", 0.8322, 0.5021, 0.0129], ["C", 0.0048, 0.8376, 0.0136], ["C", 0.0005, 0.3358, 0.0129], ["Si", 0.1668, 0.6669, 0.0554], ["Si", 0.3339, 0.0006, 0.0551], ["Si", 0.1669, 0.1676, 0.0555], ["Si", 0.3341, 0.5003, 0.0553], ["Si", 0.5006, 0.8341, 0.0553], ["Si", 0.4996, 0.3332, 0.0553], ["Si", 0.6671, 0.667, 0.0553], ["Si", 0.8335, 0.0006, 0.0554], ["Si", 0.6661, 0.166, 0.0554], ["Si", 0.833, 0.5004, 0.055], ["Si", 0.0009, 0.834, 0.0554], ["Si", 0.9998, 0.3336, 0.0551], ["C", 0.1667, 0.5, 0.0692], ["C", 0.3333, 0.8333, 0.0692], ["C", 0.1667, 1.0, 0.0692], ["C", 0.3333, 0.3333, 0.0692], ["C", 0.5, 0.6667, 0.0692], ["C", 0.5, 0.1667, 0.0692], ["C", 0.6667, 0.5, 0.0692], ["C", 0.8333, 0.8333, 0.0692], ["C", 0.6667, 1.0, 0.0692], ["C", 0.8333, 0.3333, 0.0692], ["C", 0.0, 0.6667, 0.0692], ["C", 0.0, 0.1667, 0.0692], ["Si", 0.1667, 0.5, 0.1109], ["Si", 0.3333, 0.8333, 0.1109], ["Si", 0.1667, 1.0, 0.1109], ["Si", 0.3333, 0.3333, 0.1109], ["Si", 0.5, 0.6667, 0.1109], ["Si", 0.5, 0.1667, 0.1109], ["Si", 0.6667, 0.5, 0.1109], ["Si", 0.8333, 0.8333, 0.1109], ["Si", 0.6667, 1.0, 0.1109], ["Si", 0.8333, 0.3333, 0.1109], ["Si", 0.0, 0.6667, 0.1109], ["Si", 0.0, 0.1667, 0.1109], ["C", 0.1667, 0.6667, 0.1248], ["C", 0.3333, 0.0, 0.1248], ["C", 0.1667, 0.1667, 0.1248], ["C", 0.3333, 0.5, 0.1248], ["C", 0.5, 0.8333, 0.1248], ["C", 0.5, 0.3333, 0.1248], ["C", 0.6667, 0.6667, 0.1248], ["C", 0.8333, 0.0, 0.1248], ["C", 0.6667, 0.1667, 0.1248], ["C", 0.8333, 0.5, 0.1248], ["C", 0.0, 0.8333, 0.1248], ["C", 0.0, 0.3333, 0.1248], ["Si", 0.1667, 0.6667, 0.1664], ["Si", 0.3333, 0.0, 0.1664], ["Si", 0.1667, 0.1667, 0.1664], ["Si", 0.3333, 0.5, 0.1664], ["Si", 0.5, 0.8333, 0.1664], ["Si", 0.5, 0.3333, 0.1664], ["Si", 0.6667, 0.6667, 0.1664], ["Si", 0.8333, 0.0, 0.1664], ["Si", 0.6667, 0.1667, 0.1664], ["Si", 0.8333, 0.5, 0.1664], ["Si", 0.0, 0.8333, 0.1664], ["Si", 0.0, 0.3333, 0.1664], ["C", 1.0, 0.5, 0.1801], ["C", 0.1667, 0.8333, 0.1801], ["C", 0.0, 0.0, 0.1801], ["C", 0.1667, 0.3333, 0.1801], ["C", 0.3333, 0.6667, 0.1801], ["C", 0.3333, 0.1667, 0.1801], ["C", 0.5, 0.5, 0.1801], ["C", 0.6667, 0.8333, 0.1801], ["C", 0.5, 1.0, 0.1801], ["C", 0.6667, 0.3333, 0.1801], ["C", 0.8333, 0.6667, 0.1801], ["C", 0.8333, 0.1667, 0.1801], ["Si", 1.0, 0.5, 0.2218], ["Si", 0.1667, 0.8333, 0.2218], ["Si", 0.0, 0.0, 0.2218], ["Si", 0.1667, 0.3333, 0.2218], ["Si", 0.3333, 0.6667, 0.2218], ["Si", 0.3333, 0.1667, 0.2218], ["Si", 0.5, 0.5, 0.2218], ["Si", 0.6667, 0.8333, 0.2218], ["Si", 0.5, 1.0, 0.2218], ["Si", 0.6667, 0.3333, 0.2218], ["Si", 0.8333, 0.6667, 0.2218], ["Si", 0.8333, 0.1667, 0.2218], ["C", 0.1667, 0.6667, 0.2357], ["C", 0.3333, 0.0, 0.2357], ["C", 0.1667, 0.1667, 0.2357], ["C", 0.3333, 0.5, 0.2357], ["C", 0.5, 0.8333, 0.2357], ["C", 0.5, 0.3333, 0.2357], ["C", 0.6667, 0.6667, 0.2357], ["C", 0.8333, 0.0, 0.2357], ["C", 0.6667, 0.1667, 0.2357], ["C", 0.8333, 0.5, 0.2357], ["C", 0.0, 0.8333, 0.2357], ["C", 0.0, 0.3333, 0.2357], ["H", 0.1667, 0.6667, 0.2593], ["H", 0.3333, 0.0, 0.2593], ["H", 0.1667, 0.1667, 0.2593], ["H", 0.3333, 0.5, 0.2593], ["H", 0.5, 0.8333, 0.2593], ["H", 0.5, 0.3333, 0.2593], ["H", 0.6667, 0.6667, 0.2593], ["H", 0.8333, 0.0, 0.2593], ["H", 0.6667, 0.1667, 0.2593], ["H", 0.8333, 0.5, 0.2593], ["H", 0.0, 0.8333, 0.2593], ["H", 0.0, 0.3333, 0.2593], ["Ga", 0.1152, 0.1156, 0.7872], ["Ga", 0.5471, 0.6929, 0.8932], ["O", 0.1851, 0.673, 0.736], ["O", 0.1307, 0.4934, 0.69], ["O", 0.3917, 0.0266, 0.8384], ["O", 0.6752, 0.961, 0.6913], ["O", 0.6303, 0.0039, 0.8521], ["Hf", 0.8991, 0.7728, 0.8834], ["O", 0.4956, 0.9935, 0.9619], ["O", 0.8507, 0.3411, 0.6919], ["Ga", 0.6541, 0.6729, 0.6584], ["Ga", 0.8303, 0.8561, 0.9421], ["O", 0.1751, 0.3141, 0.7934], ["O", 0.2775, 0.229, 0.8561], ["O", 0.4986, 0.5767, 0.8597], ["O", 0.2885, 0.1244, 0.7954], ["O", 0.3275, 0.304, 0.6946], ["O", 0.3409, 0.6721, 0.9643], ["O", 0.6753, 0.3338, 0.6399], ["Ga", 0.2763, 0.6819, 0.7719], ["O", 0.3915, 0.605, 0.7718], ["Ga", 0.0945, 0.102, 0.8772], ["O", 0.1997, 0.6141, 0.9167], ["O", 0.7858, 0.5751, 0.8632], ["O", 0.8793, 0.5083, 0.7431], ["O", 0.9305, 0.9459, 0.9083], ["Ga", 0.2653, 0.5093, 0.9393], ["O", 0.6594, 0.4635, 0.6962], ["O", 0.7997, 0.9605, 0.7418], ["Ga", 0.9508, 0.6136, 0.7793], ["Ga", 0.8307, 0.0053, 0.663], ["O", 0.8347, 0.6873, 0.6408], ["O", 0.0247, 0.5077, 0.6404], ["O", 0.8427, 0.1667, 0.6404], ["O", 0.9472, 0.1225, 0.8584], ["O", 0.6955, 0.6609, 0.7354], ["Ga", 0.123, 0.568, 0.8785], ["O", 0.655, 0.1735, 0.9061], ["O", 0.8183, 0.1653, 0.9634], ["O", 0.5219, 0.3734, 0.8966], ["Ga", 0.5443, 0.9984, 0.8867], ["O", 0.5366, 0.6504, 0.6922], ["O", 0.4776, 0.9927, 0.6395], ["O", 0.1537, 0.8393, 0.6407], ["O", 0.3739, 0.8716, 0.7871], ["Ga", 0.5166, 0.96, 0.6792], ["O", 0.5177, 0.5123, 0.6391], ["O", 0.9223, 0.4112, 0.8751], ["Ga", 0.7237, 0.3147, 0.8099], ["O", 0.7943, 0.508, 0.8036], ["O", 0.8285, 0.8409, 0.6831], ["O", 0.9982, 0.7281, 0.7002], ["Ga", 0.7753, 0.8814, 0.7793], ["O", 0.5114, 0.8336, 0.9076], ["O", 0.4795, 0.409, 0.8117], ["Hf", 0.6604, 0.5896, 0.8295], ["O", 0.1766, 0.3423, 0.9631], ["Ga", 0.2841, 0.1818, 0.7268], ["Ga", 0.6927, 0.8098, 0.7139], ["Ga", 0.141, 0.8206, 0.7314], ["O", 0.6413, 0.3078, 0.965], ["O", 0.3151, 0.844, 0.6852], ["Ga", 0.1847, 0.1946, 0.6662], ["O", 0.6113, 0.2961, 0.8434], ["O", 0.6755, 0.9473, 0.8029], ["O", 0.0032, 0.0125, 0.9643], ["Ga", 0.0089, 0.4727, 0.7217], ["O", 0.1751, 0.4306, 0.8649], ["O", 0.0861, 0.9325, 0.8635], ["Ga", 0.9971, 0.8416, 0.6668], ["Hf", 0.7101, 0.376, 0.8834], ["O", 0.1482, 0.317, 0.6412], ["O", 0.7085, 0.7069, 0.7953], ["O", 0.4178, 0.3623, 0.7467], ["O", 0.3148, 0.1632, 0.9635], ["O", 0.7019, 0.6919, 0.9137], ["Ga", 0.9422, 0.6101, 0.9404], ["Ga", 0.377, 0.4351, 0.7816], ["O", 0.1641, 0.0182, 0.6846], ["Ga", 0.2094, 0.6587, 0.6669], ["Ga", 0.5285, 0.9821, 0.8159], ["Ga", 0.4072, 0.2161, 0.8304], ["O", 0.5731, 0.1513, 0.791], ["O", 0.3391, 0.6742, 0.6395], ["Ga", 0.2411, 0.8987, 0.8619], ["O", 0.9865, 0.3128, 0.7459], ["O", 0.5113, 0.4992, 0.9636], ["Ga", 0.5005, 0.4794, 0.7123], ["O", 0.6777, 0.8434, 0.6382], ["O", 0.3021, 0.0185, 0.7377], ["Ga", 0.3477, 0.3982, 0.8786], ["O", 0.3505, 0.9477, 0.898], ["O", 0.6827, 0.8433, 0.964], ["O", 0.8905, 0.2897, 0.815], ["O", 0.3176, 0.1607, 0.6394], ["Ga", 0.5981, 0.4917, 0.9297], ["O", 0.7642, 0.8042, 0.8533], ["O", 0.9381, 0.0039, 0.8022], ["Ga", 0.1648, 0.167, 0.9451], ["Ga", 0.9575, 0.139, 0.7286], ["Ga", 0.9858, 0.3076, 0.8525], ["Ga", 0.3204, 0.0146, 0.6641], ["Ga", 0.6697, 0.3085, 0.6793], ["O", 0.7692, 0.4789, 0.9229], ["Ga", 0.8155, 0.6045, 0.719], ["O", 0.1065, 0.12, 0.7454], ["O", 0.0361, 0.7986, 0.7657], ["O", 0.0028, 0.5116, 0.9637], ["Ga", 0.0361, 0.3648, 0.7856], ["Hf", 0.3203, 0.8221, 0.9339], ["O", 0.853, 0.6968, 0.9636], ["Ga", 0.3781, 0.0404, 0.7753], ["O", 0.0919, 0.558, 0.7896], ["O", 0.3976, 0.5209, 0.9127], ["O", 0.1801, 0.2292, 0.908], ["O", 0.1847, 0.8292, 0.9634], ["Ga", 0.7921, 0.9742, 0.8366], ["O", 0.1749, 0.713, 0.8531], ["O", 0.9944, 0.0026, 0.6398], ["O", 0.9896, 0.1637, 0.6876], ["Ga", 0.9868, 0.3392, 0.6649], ["O", 0.505, 0.1284, 0.6877], ["O", 0.0276, 0.7268, 0.9091], ["Ga", 0.6649, 0.169, 0.9465]]}, "structure_after_r2scan": {"lattice_angstrom": [[9.228, 5.328, 0.0], [-9.228, 5.328, 0.0], [0.0, 0.0, 45.402]], "sites_fractional": [["Si", 0.0025, 0.5023, 0.6043], ["Si", 0.1623, 0.8333, 0.6036], ["Si", 0.9983, 0.0006, 0.6029], ["Si", 0.1633, 0.3316, 0.6042], ["Si", 0.3333, 0.6664, 0.6042], ["Si", 0.331, 0.1664, 0.603], ["Si", 0.5007, 0.5003, 0.6043], ["Si", 0.666, 0.8337, 0.6019], ["Si", 0.4958, 0.9974, 0.6036], ["Si", 0.666, 0.3327, 0.6055], ["Si", 0.8324, 0.6677, 0.6042], ["Si", 0.8317, 0.1665, 0.6034], ["C", 0.1668, 0.6688, 0.5902], ["C", 0.3304, 0.9991, 0.5899], ["C", 0.1649, 0.167, 0.5897], ["C", 0.3315, 0.4981, 0.5907], ["C", 0.4989, 0.833, 0.5897], ["C", 0.4994, 0.3326, 0.5906], ["C", 0.6665, 0.6667, 0.5895], ["C", 0.8329, 0.0013, 0.5894], ["C", 0.6645, 0.1653, 0.5906], ["C", 0.8336, 0.5008, 0.5912], ["C", 0.9977, 0.8336, 0.5899], ["C", 0.9983, 0.3338, 0.5902], ["Si", 0.1666, 0.6671, 0.5484], ["Si", 0.3327, 0.9996, 0.5482], ["Si", 0.1664, 0.167, 0.5481], ["Si", 0.3328, 0.4993, 0.5487], ["Si", 0.4996, 0.8331, 0.5481], ["Si", 0.5001, 0.3332, 0.5487], ["Si", 0.6666, 0.6663, 0.5481], ["Si", 0.8333, 0.0004, 0.5479], ["Si", 0.6662, 0.1664, 0.5486], ["Si", 0.8333, 0.5001, 0.5489], ["Si", 0.9994, 0.8331, 0.5481], ["Si", 0.9997, 0.3335, 0.5484], ["C", 0.1667, 0.5, 0.5344], ["C", 0.3333, 0.8333, 0.5344], ["C", 0.1667, 1.0, 0.5344], ["C", 0.3333, 0.3333, 0.5344], ["C", 0.5, 0.6667, 0.5344], ["C", 0.5, 0.1667, 0.5344], ["C", 0.6667, 0.5, 0.5344], ["C", 0.8333, 0.8333, 0.5344], ["C", 0.6667, 1.0, 0.5344], ["C", 0.8333, 0.3333, 0.5344], ["C", 0.0, 0.6667, 0.5344], ["C", 0.0, 0.1667, 0.5344], ["Si", 0.1667, 0.5, 0.4927], ["Si", 0.3333, 0.8333, 0.4927], ["Si", 0.1667, 1.0, 0.4927], ["Si", 0.3333, 0.3333, 0.4927], ["Si", 0.5, 0.6667, 0.4927], ["Si", 0.5, 0.1667, 0.4927], ["Si", 0.6667, 0.5, 0.4927], ["Si", 0.8333, 0.8333, 0.4927], ["Si", 0.6667, 1.0, 0.4927], ["Si", 0.8333, 0.3333, 0.4927], ["Si", 0.0, 0.6667, 0.4927], ["Si", 0.0, 0.1667, 0.4927], ["C", 0.1667, 0.6667, 0.4788], ["C", 0.3333, 0.0, 0.4788], ["C", 0.1667, 0.1667, 0.4788], ["C", 0.3333, 0.5, 0.4788], ["C", 0.5, 0.8333, 0.4788], ["C", 0.5, 0.3333, 0.4788], ["C", 0.6667, 0.6667, 0.4788], ["C", 0.8333, 0.0, 0.4788], ["C", 0.6667, 0.1667, 0.4788], ["C", 0.8333, 0.5, 0.4788], ["C", 0.0, 0.8333, 0.4788], ["C", 0.0, 0.3333, 0.4788], ["Si", 0.1667, 0.6667, 0.4372], ["Si", 0.3333, 0.0, 0.4372], ["Si", 0.1667, 0.1667, 0.4372], ["Si", 0.3333, 0.5, 0.4372], ["Si", 0.5, 0.8333, 0.4372], ["Si", 0.5, 0.3333, 0.4372], ["Si", 0.6667, 0.6667, 0.4372], ["Si", 0.8333, 0.0, 0.4372], ["Si", 0.6667, 0.1667, 0.4372], ["Si", 0.8333, 0.5, 0.4372], ["Si", 0.0, 0.8333, 0.4372], ["Si", 0.0, 0.3333, 0.4372], ["C", 1.0, 0.5, 0.4235], ["C", 0.1667, 0.8333, 0.4235], ["C", 0.0, 0.0, 0.4235], ["C", 0.1667, 0.3333, 0.4235], ["C", 0.3333, 0.6667, 0.4235], ["C", 0.3333, 0.1667, 0.4235], ["C", 0.5, 0.5, 0.4235], ["C", 0.6667, 0.8333, 0.4235], ["C", 0.5, 1.0, 0.4235], ["C", 0.6667, 0.3333, 0.4235], ["C", 0.8333, 0.6667, 0.4235], ["C", 0.8333, 0.1667, 0.4235], ["Si", 1.0, 0.5, 0.3818], ["Si", 0.1667, 0.8333, 0.3818], ["Si", 0.0, 0.0, 0.3818], ["Si", 0.1667, 0.3333, 0.3818], ["Si", 0.3333, 0.6667, 0.3818], ["Si", 0.3333, 0.1667, 0.3818], ["Si", 0.5, 0.5, 0.3818], ["Si", 0.6667, 0.8333, 0.3818], ["Si", 0.5, 1.0, 0.3818], ["Si", 0.6667, 0.3333, 0.3818], ["Si", 0.8333, 0.6667, 0.3818], ["Si", 0.8333, 0.1667, 0.3818], ["C", 0.1667, 0.6667, 0.3679], ["C", 0.3333, 0.0, 0.3679], ["C", 0.1667, 0.1667, 0.3679], ["C", 0.3333, 0.5, 0.3679], ["C", 0.5, 0.8333, 0.3679], ["C", 0.5, 0.3333, 0.3679], ["C", 0.6667, 0.6667, 0.3679], ["C", 0.8333, 0.0, 0.3679], ["C", 0.6667, 0.1667, 0.3679], ["C", 0.8333, 0.5, 0.3679], ["C", 0.0, 0.8333, 0.3679], ["C", 0.0, 0.3333, 0.3679], ["H", 0.1667, 0.6667, 0.3443], ["H", 0.3333, 0.0, 0.3443], ["H", 0.1667, 0.1667, 0.3443], ["H", 0.3333, 0.5, 0.3443], ["H", 0.5, 0.8333, 0.3443], ["H", 0.5, 0.3333, 0.3443], ["H", 0.6667, 0.6667, 0.3443], ["H", 0.8333, 0.0, 0.3443], ["H", 0.6667, 0.1667, 0.3443], ["H", 0.8333, 0.5, 0.3443], ["H", 0.0, 0.8333, 0.3443], ["H", 0.0, 0.3333, 0.3443], ["Si", 0.9992, 0.4996, 0.9996], ["Si", 0.1704, 0.8321, 0.9994], ["Si", 0.001, 0.0019, 0.001], ["Si", 0.1686, 0.3357, 0.0002], ["Si", 0.3364, 0.6664, 0.0009], ["Si", 0.3326, 0.1661, 0.9991], ["Si", 0.5048, 0.4984, 0.9992], ["Si", 0.6707, 0.8343, 0.9992], ["Si", 0.4981, 0.996, 0.9993], ["Si", 0.6614, 0.3267, 0.0001], ["Si", 0.836, 0.6699, 0.0003], ["Si", 0.8314, 0.1648, 0.999], ["C", 0.168, 0.6653, 0.0138], ["C", 0.3343, 0.9999, 0.0131], ["C", 0.1673, 0.1685, 0.0137], ["C", 0.3366, 0.4999, 0.0133], ["C", 0.5023, 0.8331, 0.0133], ["C", 0.4986, 0.3313, 0.0139], ["C", 0.6685, 0.6669, 0.0135], ["C", 0.8346, 0.0008, 0.014], ["C", 0.6649, 0.1624, 0.0139], ["C", 0.8313, 0.4989, 0.0129], ["C", 0.0041, 0.835, 0.0134], ["C", 0.0002, 0.3329, 0.0128], ["Si", 0.1668, 0.6664, 0.0553], ["Si", 0.3338, 0.0001, 0.055], ["Si", 0.1667, 0.1672, 0.0554], ["Si", 0.3339, 0.4998, 0.0553], ["Si", 0.5008, 0.8337, 0.0552], ["Si", 0.4996, 0.3328, 0.0552], ["Si", 0.6669, 0.6665, 0.0552], ["Si", 0.8333, 0.0002, 0.0553], ["Si", 0.6659, 0.1653, 0.0553], ["Si", 0.8325, 0.4997, 0.055], ["Si", 0.001, 0.8336, 0.0553], ["Si", 0.9998, 0.333, 0.055], ["C", 0.1667, 0.5, 0.0692], ["C", 0.3333, 0.8333, 0.0692], ["C", 0.1667, 1.0, 0.0692], ["C", 0.3333, 0.3333, 0.0692], ["C", 0.5, 0.6667, 0.0692], ["C", 0.5, 0.1667, 0.0692], ["C", 0.6667, 0.5, 0.0692], ["C", 0.8333, 0.8333, 0.0692], ["C", 0.6667, 1.0, 0.0692], ["C", 0.8333, 0.3333, 0.0692], ["C", 0.0, 0.6667, 0.0692], ["C", 0.0, 0.1667, 0.0692], ["Si", 0.1667, 0.5, 0.1109], ["Si", 0.3333, 0.8333, 0.1109], ["Si", 0.1667, 1.0, 0.1109], ["Si", 0.3333, 0.3333, 0.1109], ["Si", 0.5, 0.6667, 0.1109], ["Si", 0.5, 0.1667, 0.1109], ["Si", 0.6667, 0.5, 0.1109], ["Si", 0.8333, 0.8333, 0.1109], ["Si", 0.6667, 1.0, 0.1109], ["Si", 0.8333, 0.3333, 0.1109], ["Si", 0.0, 0.6667, 0.1109], ["Si", 0.0, 0.1667, 0.1109], ["C", 0.1667, 0.6667, 0.1248], ["C", 0.3333, 0.0, 0.1248], ["C", 0.1667, 0.1667, 0.1248], ["C", 0.3333, 0.5, 0.1248], ["C", 0.5, 0.8333, 0.1248], ["C", 0.5, 0.3333, 0.1248], ["C", 0.6667, 0.6667, 0.1248], ["C", 0.8333, 0.0, 0.1248], ["C", 0.6667, 0.1667, 0.1248], ["C", 0.8333, 0.5, 0.1248], ["C", 0.0, 0.8333, 0.1248], ["C", 0.0, 0.3333, 0.1248], ["Si", 0.1667, 0.6667, 0.1664], ["Si", 0.3333, 0.0, 0.1664], ["Si", 0.1667, 0.1667, 0.1664], ["Si", 0.3333, 0.5, 0.1664], ["Si", 0.5, 0.8333, 0.1664], ["Si", 0.5, 0.3333, 0.1664], ["Si", 0.6667, 0.6667, 0.1664], ["Si", 0.8333, 0.0, 0.1664], ["Si", 0.6667, 0.1667, 0.1664], ["Si", 0.8333, 0.5, 0.1664], ["Si", 0.0, 0.8333, 0.1664], ["Si", 0.0, 0.3333, 0.1664], ["C", 1.0, 0.5, 0.1801], ["C", 0.1667, 0.8333, 0.1801], ["C", 0.0, 0.0, 0.1801], ["C", 0.1667, 0.3333, 0.1801], ["C", 0.3333, 0.6667, 0.1801], ["C", 0.3333, 0.1667, 0.1801], ["C", 0.5, 0.5, 0.1801], ["C", 0.6667, 0.8333, 0.1801], ["C", 0.5, 1.0, 0.1801], ["C", 0.6667, 0.3333, 0.1801], ["C", 0.8333, 0.6667, 0.1801], ["C", 0.8333, 0.1667, 0.1801], ["Si", 1.0, 0.5, 0.2218], ["Si", 0.1667, 0.8333, 0.2218], ["Si", 0.0, 0.0, 0.2218], ["Si", 0.1667, 0.3333, 0.2218], ["Si", 0.3333, 0.6667, 0.2218], ["Si", 0.3333, 0.1667, 0.2218], ["Si", 0.5, 0.5, 0.2218], ["Si", 0.6667, 0.8333, 0.2218], ["Si", 0.5, 1.0, 0.2218], ["Si", 0.6667, 0.3333, 0.2218], ["Si", 0.8333, 0.6667, 0.2218], ["Si", 0.8333, 0.1667, 0.2218], ["C", 0.1667, 0.6667, 0.2357], ["C", 0.3333, 0.0, 0.2357], ["C", 0.1667, 0.1667, 0.2357], ["C", 0.3333, 0.5, 0.2357], ["C", 0.5, 0.8333, 0.2357], ["C", 0.5, 0.3333, 0.2357], ["C", 0.6667, 0.6667, 0.2357], ["C", 0.8333, 0.0, 0.2357], ["C", 0.6667, 0.1667, 0.2357], ["C", 0.8333, 0.5, 0.2357], ["C", 0.0, 0.8333, 0.2357], ["C", 0.0, 0.3333, 0.2357], ["H", 0.1667, 0.6667, 0.2593], ["H", 0.3333, 0.0, 0.2593], ["H", 0.1667, 0.1667, 0.2593], ["H", 0.3333, 0.5, 0.2593], ["H", 0.5, 0.8333, 0.2593], ["H", 0.5, 0.3333, 0.2593], ["H", 0.6667, 0.6667, 0.2593], ["H", 0.8333, 0.0, 0.2593], ["H", 0.6667, 0.1667, 0.2593], ["H", 0.8333, 0.5, 0.2593], ["H", 0.0, 0.8333, 0.2593], ["H", 0.0, 0.3333, 0.2593], ["Ga", 0.1025, 0.0845, 0.7859], ["Ga", 0.5667, 0.6908, 0.887], ["O", 0.1791, 0.6537, 0.7357], ["O", 0.1265, 0.4831, 0.6897], ["O", 0.3838, 0.0009, 0.8369], ["O", 0.668, 0.9512, 0.6906], ["O", 0.6341, 0.0022, 0.8501], ["Hf", 0.8963, 0.751, 0.8839], ["O", 0.4924, 0.9854, 0.9616], ["O", 0.847, 0.3342, 0.6917], ["Ga", 0.655, 0.6707, 0.6589], ["Ga", 0.8299, 0.8473, 0.9419], ["O", 0.1641, 0.2843, 0.7921], ["O", 0.2714, 0.2046, 0.8559], ["O", 0.4894, 0.5434, 0.858], ["O", 0.2757, 0.095, 0.7948], ["O", 0.3111, 0.2863, 0.6928], ["O", 0.344, 0.6688, 0.9642], ["O", 0.6718, 0.3325, 0.6407], ["Ga", 0.2712, 0.658, 0.7712], ["O", 0.381, 0.575, 0.7698], ["Ga", 0.0883, 0.0786, 0.8776], ["O", 0.2039, 0.5999, 0.9168], ["O", 0.7829, 0.5572, 0.8627], ["O", 0.8754, 0.4976, 0.7434], ["O", 0.9364, 0.9318, 0.9081], ["Ga", 0.285, 0.5074, 0.9395], ["O", 0.6535, 0.4564, 0.6992], ["O", 0.7875, 0.9627, 0.7427], ["Ga", 0.9485, 0.5927, 0.7807], ["Ga", 0.826, 0.0007, 0.6626], ["O", 0.8339, 0.6841, 0.641], ["O", 0.024, 0.5049, 0.6405], ["O", 0.8393, 0.163, 0.6403], ["O", 0.9434, 0.0977, 0.857], ["O", 0.7364, 0.7009, 0.7407], ["Ga", 0.1214, 0.5448, 0.8792], ["O", 0.6505, 0.1571, 0.9059], ["O", 0.8168, 0.1613, 0.9633], ["O", 0.515, 0.3516, 0.8967], ["Ga", 0.5443, 0.9826, 0.8855], ["O", 0.5445, 0.6388, 0.695], ["O", 0.473, 0.9885, 0.6395], ["O", 0.1501, 0.8367, 0.6407], ["O", 0.3696, 0.8477, 0.7856], ["Ga", 0.5113, 0.9554, 0.6792], ["O", 0.5168, 0.5115, 0.6398], ["O", 0.9162, 0.3887, 0.8755], ["Ga", 0.7158, 0.2863, 0.8103], ["O", 0.7888, 0.4789, 0.8032], ["O", 0.8257, 0.8364, 0.6829], ["O", 0.991, 0.7193, 0.7013], ["Ga", 0.7667, 0.8423, 0.7769], ["O", 0.5134, 0.8159, 0.9038], ["O", 0.4679, 0.3749, 0.8087], ["Hf", 0.6441, 0.5449, 0.8293], ["O", 0.1787, 0.3383, 0.9626], ["Ga", 0.2685, 0.1528, 0.7241], ["Ga", 0.6959, 0.8116, 0.7145], ["Ga", 0.1346, 0.8013, 0.7323], ["O", 0.6394, 0.3008, 0.9648], ["O", 0.3107, 0.8347, 0.6849], ["Ga", 0.1692, 0.1784, 0.664], ["O", 0.6035, 0.2842, 0.8429], ["O", 0.6611, 0.9057, 0.8021], ["O", 0.0017, 0.0086, 0.9641], ["Ga", 0.0035, 0.4598, 0.7218], ["O", 0.1685, 0.4063, 0.8651], ["O", 0.0784, 0.9079, 0.8627], ["Ga", 0.9929, 0.8309, 0.6675], ["Hf", 0.7057, 0.3577, 0.8841], ["O", 0.1436, 0.3129, 0.6408], ["O", 0.7059, 0.6802, 0.7989], ["O", 0.4056, 0.3369, 0.7441], ["O", 0.3152, 0.1599, 0.9634], ["O", 0.7038, 0.681, 0.9134], ["Ga", 0.9317, 0.5946, 0.941], ["Ga", 0.3638, 0.4038, 0.7797], ["O", 0.1605, 0.0098, 0.6849], ["Ga", 0.2064, 0.6486, 0.6668], ["Ga", 0.525, 0.9565, 0.8143], ["Ga", 0.3951, 0.1877, 0.8298], ["O", 0.5662, 0.1263, 0.7906], ["O", 0.3384, 0.6694, 0.6397], ["Ga", 0.2357, 0.8754, 0.8615], ["O", 0.9844, 0.302, 0.7456], ["O", 0.5051, 0.495, 0.9634], ["Ga", 0.4742, 0.4489, 0.7088], ["O", 0.6767, 0.8392, 0.6383], ["O", 0.294, 0.9969, 0.7373], ["Ga", 0.3449, 0.373, 0.8797], ["O", 0.3488, 0.9312, 0.897], ["O", 0.6839, 0.8392, 0.9636], ["O", 0.8841, 0.2649, 0.815], ["O", 0.3115, 0.1536, 0.6393], ["Ga", 0.5844, 0.4825, 0.9284], ["O", 0.7389, 0.7855, 0.8581], ["O", 0.9259, 0.9703, 0.8009], ["Ga", 0.1643, 0.1614, 0.9454], ["Ga", 0.9506, 0.1278, 0.7285], ["Ga", 0.9786, 0.2828, 0.8533], ["Ga", 0.3151, 0.006, 0.6631], ["Ga", 0.6669, 0.3048, 0.68], ["O", 0.7613, 0.468, 0.9221], ["Ga", 0.8097, 0.5998, 0.722], ["O", 0.0948, 0.0957, 0.7439], ["O", 0.039, 0.7796, 0.7679], ["O", 0.9989, 0.5037, 0.9639], ["Ga", 0.0298, 0.3422, 0.786], ["Hf", 0.3141, 0.8093, 0.9339], ["O", 0.8513, 0.69, 0.9635], ["Ga", 0.3697, 0.0157, 0.7751], ["O", 0.0892, 0.5362, 0.7897], ["O", 0.4088, 0.5114, 0.9117], ["O", 0.1815, 0.213, 0.9073], ["O", 0.1838, 0.8232, 0.9632], ["Ga", 0.7835, 0.9484, 0.8354], ["O", 0.1694, 0.6889, 0.8537], ["O", 0.9954, 0.003, 0.64], ["O", 0.9831, 0.1546, 0.6873], ["Ga", 0.9832, 0.3333, 0.6643], ["O", 0.4999, 0.1239, 0.6877], ["O", 0.0249, 0.7091, 0.9096], ["Ga", 0.6604, 0.1593, 0.9466]]}, "definitions": "The barrier for holes is the channel's valence edge less the insulator's, and that for electrons is the insulator's conduction edge less the channel's. By our own rule, the glass's valence edge passes over one filled level for every 20 anions, which in oxides usually puts it 0.2 to 0.7 eV under the highest, and with nitrogen can put it further. Its conduction edge passes over up to as many empty levels that are spread over fewer than ten atoms.", "run_times": ["r²SCAN and HSE06 on the channel's crystal (8 atoms): 8 s on 16 vCPUs (Intel Xeon).", "melt, quench and vibrations of the glass with PET-MAD, 6 runs (120 atoms): 2,593 to 2,874 s each on 4 vCPUs (AMD EPYC).", "r²SCAN relaxation of the glass in the DFT code, 6 runs (120 atoms): 208 to 909 s each on 16 vCPUs (AMD EPYC, Intel Xeon).", "levels of the glass in the DFT code, once with HSE06 and twice with dielectric-dependent PBE0, 6 runs (120 atoms): 415 to 1,217 s each on 16 vCPUs (AMD EPYC, Intel Xeon).", "melt and quench of the insulator on the channel with PET-MAD, 10 runs (292 atoms): 1,308 to 3,295 s each on 16 vCPUs (AMD EPYC).", "r²SCAN relaxation of the stack in the DFT code, 10 runs (388 atoms): 197 to 800 s each on 16 vCPUs (AMD EPYC, Intel Xeon)."]}